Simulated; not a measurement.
{"formula": "CsTiW2O8", "space_group": "C2/m", "property": "magnetic ground state among collinear orders", "method": {"name": "r²SCAN+U (U = 1.4 eV on Ti and 3 eV on W)", "program": "dft", "known_error": "On oxides and halides with a U in our tests, it told rightly whether a magnet has a net moment or is an antiferromagnet in 158 of 184, missed measured ordered moments by 0.3 μB on average, and gave an order to 10 of 11 that really have none. Its competing phases and elements may have used any of our builds. Put on one zero, their energies agreed within 0.13 meV per atom in nine of ten, but about one magnetic run in fifty ended in another state."}, "notes": ["The moments are spins alone, and a site's is that within a sphere whose radius is about 0.4 of its atom's shortest bond.", "The values with spin–orbit coupling rest on a further run, with no atom moved and the spins started along c. All the others leave it out.", "A U can give moments to a compound with one d electron that really has none, as it does the metal SrVO₃, and VO₂, whose ions really pair.", "With a U, an order of the d orbitals can distort a crystal far more than it really does."], "caution": "Some of these results are doubtful; see the notes after them.", "structure": {"cell": {"a": 9.996, "b": 5.802, "c": 8.091, "beta": 90.58}, "sites": [["Cs", "2a", 0, 0, 0], ["Ti", "2c", 0, 0, 0.5], ["W", "4i", 0.3307, 0, 0.7171], ["O", "4i", 0.1573, 0, 0.6532], ["O", "4i", 0.3373, 0, 0.9321], ["O", "8j", 0.0865, 0.2472, 0.3544]], "relaxed_in": "r²SCAN+U (U = 1.4 eV on Ti and 3 eV on W)", "starting_structure": "a calculated one from the Open Quantum Materials Database"}, "values": {"magnetic_order": "antiferromagnetic", "kind_of_order_is_decided_in_this_method": true, "net_moment_μB_per_formula_unit": 0.0, "site_moments_μB": {"Ti": [0.67, -0.67]}, "with_spin_orbit": {"sizes_of_spin_moments_μB": {"Ti": 0.67}}, "without_it_on_the_same_k_points": {"sizes_of_spin_moments_μB": {"Ti": 0.67}}, "list_of_orders": [{"order": "spins opposed in none of the Ti–Ti pairs at 5.75 Å, all at 5.79 Å and all at 8.11 Å", "energy_meV_per_magnetic_atom": -5.4}, {"order": "spins opposed in none of the Ti–Ti pairs at 5.75 Å, all at 5.79 Å and none at 8.11 Å", "energy_meV_per_magnetic_atom": -5.4}, {"order": "spins opposed in all of the Ti–Ti pairs at 5.75 Å, half at 5.79 Å and all at 8.11 Å", "energy_meV_per_magnetic_atom": -2.6}, {"order": "the ground state's order (spins opposed in all of the Ti–Ti pairs at 5.75 Å, half at 5.79 Å and none at 8.11 Å)", "energy_meV_per_magnetic_atom": -2.6}, {"order": "parallel spins", "energy_meV_per_magnetic_atom": 0}]}, "ground_state": {"method": "r²SCAN+U", "program": "dft", "energy_above_hull_meV_per_atom": 70}, "notes_on_the_results": {"notes": ["By their coarse meshes of k-points, the list's energies can be several meV off.", "The crystal's relaxation began in space group P-3m1 with 12 atoms in the primitive cell, and didn't keep that symmetry.", "The lowest calculated mixture of competing phases rests on the fitted energy of W, with which that metal's compounds are usually off by 0.1 eV for each of its atoms, and seldom by over 0.3. Alloys and other metal-rich compounds of W are left out in r²SCAN+U, and one of them might lower the mixture.", "Spins are opposed in half of the Ti–Ti pairs at 5.78 Å and in all at 5.80 Å. The spins form alternating (1 −1 0) layers, 5.0 Å apart.", "This is the lowest state found from seven collinear starts. The list's distances and energies, per Ti, are from rougher runs with fewer k-points, on the structure to which parallel spins first relaxed. With the two compared states relaxed and with the full k-points, this state lies 3.9 meV per Ti below parallel spins. The order that is lowest in the list ends 5.7 meV per Ti above this one. It seems to lack the change of structure that this one has. So that difference may be no coupling of the spins, and the pattern of the opposed spins is in doubt. The list leaves out further states, from 0.0 up.", "Parallel spins gain 7.2 meV per Ti by a distortion that changes the crystal's symmetry, to which an opposed order led, and the comparison allows for that.", "The electrons with a U may settle in several states, and this is the lowest that a search found in this cell. The orbitals with a U have less symmetry than the starting structure, and the atoms were free to follow. A run that starts from free atoms' orbitals, with high parallel spins, ends instead in a metal. That lies 22 meV per atom above the lowest state that a search of the orbitals finds, with both on a starting guess that a learned potential had relaxed and DFT hadn't."]}}